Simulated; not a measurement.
{"title": "A matched pair for the selective deposition of Ru: Ru(cymene)(chd), with aniline as the inhibitor, on TiN(100) and on Si₃N₄", "precursor": "Ru(cymene)(chd) [(1,3-cyclohexadiene)(p-cymene)ruthenium]", "inhibitor": "aniline", "co-reactant": "H₂ [hydrogen]", "series": ["Selective deposition: each precursor, after aniline, on two surfaces. The first is bare TiN(100), and the second is amorphous Si₃N₄ with 4.3 NH₂ and 4.3 NH per nm²", "Selective deposition: Ru(cymene)(chd) [(1,3-cyclohexadiene)(p-cymene)ruthenium], after each inhibitor, on two surfaces. The first is bare TiN(100), and the second is amorphous Si₃N₄ with 4.3 NH₂ and 4.3 NH per nm²"], "method": "Plane-wave PAW DFT, on periodic slabs. Learned potentials quenched any glass and proposed the poses and paths, and r²SCAN+rVV10 refined the lowest, so it gives the structures, bond lengths and charges. The other functionals' energies are single points on those structures, with hybrids only where the slab has a gap. A lower pose or path may exist, and only a few sorts of first reaction were searched. On a layer those were up to three sorts at what is left of the surface, and one attack on the inhibitor.", "known_errors": "Such calculations failed our test of whether they predict a measured selectivity. A kinetic rule, which we fixed beforehand, turned their energies into a call of growth on one surface, on the other, or with no selectivity. It was right for 22 of 50 published cases (44%), where always saying “no selectivity” is right for 25. Of the 25 selective cases it got 6 and had 3 backwards, and it called 9 of the other 25 selective. Where all the functionals agreed it was right for 19 of 38. On 24 further cases it got 11, as does that same guess. This tests the slabs, the energies and that rule together, and says nothing of any one energy's accuracy. The simpler comparisons of rates that are given here weren't tested themselves, and neither they nor the methods' agreement should be read as a forecast of whether or where a film grows. Each surface is one small, ideal patch, which is taken to stay as it is. A rate is that of the most reactive site that was found, however scarce, so a face with few such sites can seem as reactive as one with many. Steps, grain boundaries, dirt, later reactions, the precursor's decomposition in the gas and the growth of nuclei are left out, so a ratio of first steps' rates isn't a film's selectivity. This method's transition states missed our check against measurements: r²SCAN+rVV10 put 18 of 19, mostly of small molecules on silicon and metals, lower against the gas than experiments do, and was off by 0.38 eV on average (76% of their mean size, or 3.7 decades in a rate at 250 °C), and rev-vdW-DF2 by 0.30 eV (59%). A second check judged r²SCAN+rVV10's mean errors by pass marks that we fixed beforehand. Its measurements are mostly of small molecules, and its desorptions mostly of weakly bound ones, near 200 K. The 55 free-energy barriers to desorption from metals were 22% off, mostly too high, which passes, but is no better than guessing one value for all (rev-vdW-DF2 was 30% off, mostly too low, and misses). Without Au and Ag r²SCAN+rVV10's error is 32%, which would miss. The 31 on bare oxides and graphite were 18% off, which passes (rev-vdW-DF2 was 29% off, and misses). The 20 prefactors of desorption were 1.5 decades off, mostly too high, which only just passes, but is no better than guessing one value for all. The 16 free-energy barriers to a first reaction on metals were 26% off, mostly too low, which misses (rev-vdW-DF2 was 26% off, mostly too low, and misses). The 14 free-energy barriers to a layer's decomposition on metals were 51% off, mostly too high, which misses, and is no better than guessing one value for all (rev-vdW-DF2 was 50% off, and misses). The worst was four times too high, in a perfect layer that left its fragments no free site, and 3 more layers gave no value. The 10 chances that a precursor reacts at a collision were 4.2 decades off, too high in 8, which misses, and is no better than guessing one value for all (rev-vdW-DF2 was 4.0 decades off, too high in 8, and misses). About half of those references are our estimates from the dose that saturates a face, whereas the calculation is for its best site. The 12 chances that H₂ or CH₄ reacts at a collision with a metal were 1.6 decades off, too high in 12, which passes (rev-vdW-DF2 was 1.0 decades off, too high in 10, and passes). The 43 full layers' densities were 27% off, which misses. On metals the outcome was right for 42 of 43 molecules that react on heating, and 18 of 27 that leave whole, which misses. Another 5 of its slowest cases hadn't ended. No rate was checked for a precursor of Mo, Ru or Hf, on a native oxide, or for any precursor on a layer. The Si₃N₄ slab isn't in its lowest form. The values here count from the slab as it was prepared, unless they say otherwise.", "definitions": "Energies are electronic ones, in eV, with no zero-point term. A binding energy, a top and a reaction energy count from the surface and the molecule apart, and are negative where they lie lower. A reaction's top is its highest saddle, or what stands in for one, and its products may lie higher still. Its barrier is that top above the whole molecule's bound state, as it's given. No barrier was searched between that state and the gas or a path's start, so the desorption barrier is taken as the binding's size. A reaction's values are those of the site where its path was followed, and its product may lie lower at another. A table of the fastest reaction's rates takes each method's own fastest at each temperature. But on a layer each reaction's way in from the gas was followed too, and gives the top where it's the harder step. A layer's loss counts from the intact layer, with any co-reactant apart. It's that of one of the better-held molecules, so a weaker one may go sooner, and the last ones later. A method that has no value for it is given r²SCAN+rVV10's in the fates. Those and the uptakes are a freshly dosed layer's, before any co-reactant. A star marks what is bound to the surface, and ·H a molecule or ligand that has taken up a hydrogen.", "rates": {"about": "Rates are by transition-state theory, from each named method's energies on r²SCAN+rVV10's structures, with a value for each temperature. The spread is the range of the methods' logarithms. rev-vdW-DF2 and optB88-vdW are close kin, so their agreement shows little. Gases are ideal, with their translation, rigid rotation, symmetry number and spin. Calculated vibrations are r²SCAN+rVV10's harmonic ones, of the whole molecule and of the surface's light atoms that it engages. A small imaginary one counts as real, and any under 50 cm⁻¹ is raised to that. Estimated vibrations come from a rule of ours, which turns a gas's rigid motions into soft vibrations and is fitted to calculated ones, so their prefactors are only typical ones. On 919 calculated states, most of them outside that fit, it misses the free energy's thermal part by 12% on average (about 13-fold in a rate at 280 °C), and by far more with bulky ligands, so it's shifted to match a like calculated state where there is one. For a bulky precursor that is bonded or reacting on an insulator's layer, that shift instead comes from fits of ours to how tightly its structure is held, made on about 4,000 calculated states. With each face left out in turn, they miss those states' thermal part by 5% on average (about threefold in a rate at 250 °C). They're less sure in the most crowded states, and at a top that is no saddle. On a conductor's layer the same fits are used, and are less sure, since they were made on insulators. They're corrected there by half of their mean miss on the clean face, for that precursor or else for others. Every site is taken to cover 0.2 nm², to match the calculated one, to ignore its neighbours and to trap each molecule that strikes it while it's empty. Desorption follows from that by detailed balance. “At once” marks a constant over kT/h, about 10¹³ s⁻¹, where this theory fails and no spread is given. A reaction's rate is how fast an unreacted site is converted for good, if that were its only reaction. A product can fall back until its by-product leaves, or until a further step uses it up, which is assumed to take a second. Only the time that a site spends unreacted is counted, so a rate can exceed that step's. A layer's group that leaves as a molecule counts as lost only once it's in the gas. An H atom that splits off an arriving molecule on a metal is assumed not to return. The rate includes the wait for a molecule, so it can't exceed the collisions, and methods that all reach that limit may still differ on the barrier. Tunnelling, other conformers and a weakly bound molecule's free gliding are left out, so the spread isn't the whole error. These are single steps on an ideal face, and not rates of growth.", "celsius": [150, 250, 350], "pressures_Pa": {"precursor": 10, "inhibitor": 100, "co-reactant": 100}}, "surfaces": {"TiN(100)": {"is": "bare TiN(100)", "work_function_eV": {"r²SCAN+rVV10": 2.79}}, "Si₃N₄": {"is": "amorphous Si₃N₄ with 4.3 NH₂ and 4.3 NH per nm²", "note": "This is one patch of 1.2 nm² of one glass, whose sites differ from each other and from other patches'. Its top has tetrahedra that share an edge, which may be unusually reactive.", "slab's_band_edges_from_the_vacuum_eV": {"r²SCAN+rVV10": {"highest_filled": -4.53, "lowest_empty": -0.76}, "HSE06-D3(BJ)": {"highest_filled": -5.15, "lowest_empty": -0.75}}}}, "precursor_on_the_clean_surfaces": {"Si₃N₄": {"cell": "1.16 nm², 105 atoms before the gas, 1×1 k-points and 510 eV", "whole_molecule": {"held_by": "no bond or hydrogen bond, going by distances", "shortest_distances_Å": {"its H to the face's N": 2.4}, "its_most_stretched_bond": "Ru–C, by 3%", "bader_charge_of_the_bound_molecule_e": -0.01, "binding_energy_eV": {"r²SCAN+rVV10": -1.03, "rev-vdW-DF2": -0.89, "optB88-vdW": -1.21, "HSE06-D3(BJ)": -1.17, "ωB97M-V": -1.18, "spread": "0.32 eV (31%)"}, "vibrations": "calculated"}, "fastest_reaction_by_r²SCAN+rVV10_at_250_C": {"equation": "N–H* + Ru(cymene)(chd) → N–Ru(cymene)(chd·H)*", "doubts": ["Some of these results are doubtful; see the notes after them."], "sort": "addition of the face's N–H to its chd ligand and its Ru", "lengths_at_its_top_Å": {"N–H, parting": 1.46, "H–C, forming": 2.49, "Ru–N, forming": 2.06}, "bader_charge_of_the_gas's_atoms_at_its_end_e": 0.48, "reaction_energy_eV": {"r²SCAN+rVV10": -0.18, "rev-vdW-DF2": -0.07, "HSE06-D3(BJ)": -0.24, "ωB97M-V": -0.03}, "vibrations": "calculated", "log10_prefactor_per_second_at_250_C": 13.6, "notes_on_the_results": {"doubts": ["By r²SCAN+rVV10 at 250 °C its product mostly falls back, so its rate rests on the assumed further step, and would be higher if that is quicker.", "On its path the molecule comes near its periodic image, so the values include that contact."]}}, "other_reactions": [{"equation": "N–H* + Ru(cymene)(chd) → N–Ru(chd)(cymene·H)*", "doubts": ["Some of these results are doubtful; see the notes after them."], "r²SCAN+rVV10": {"reaction_energy_eV": 0.37}, "notes_on_the_results": {"doubts": ["At 250 °C its product mostly falls back.", "Its saddle is very loose, or another motion's.", "On its path the molecule comes near its periodic image, so the values include that contact."]}}, {"equation": "Ru(cymene)(chd) → Ru(cymene)* + chd", "doubts": ["Some of these results are doubtful; see the notes after them."], "r²SCAN+rVV10": {"reaction_energy_with_the_by_product_in_the_gas_eV": 2.42, "the_same_with_the_product_settled_to_a_lower_form_which_the_rates_do_not_use_eV": 1.53}, "notes_on_the_results": {"doubts": ["Another proposed path, which might be lower, came to nothing in DFT."]}}]}}, "inhibitor_on_the_clean_surfaces": {"TiN(100)": {"cell": "1.16 nm², 104 atoms before the gas, 3×3 k-points and 510 eV", "whole_molecule": {"held_by": "1 bond between its N and the face's Ti", "shortest_distances_Å": {"its N to the face's Ti": 2.37}, "bader_charge_of_the_bound_molecule_e": -0.05, "binding_energy_eV": {"r²SCAN+rVV10": -1.35, "rev-vdW-DF2": -1.16, "optB88-vdW": -1.31, "spread": "0.19 eV (14%)"}, "vibrations": "calculated", "desorption": {"log10_rate_constant_per_second": {"r²SCAN+rVV10": [2.8, 5.7], "rev-vdW-DF2": [5.0, 7.5, 9.1], "optB88-vdW": [3.2, 6.0, 7.9]}}}, "fastest_reaction_by_r²SCAN+rVV10_at_250_C": {"equation": "aniline → NHPh* + H*, by N–H scission, with the H going to the face's N", "doubts": ["Some of these results are doubtful; see the notes after them."], "sort": "scission of its N–H bond at the face's N", "lengths_at_its_top_Å": {"N–H, parting": 1.37, "H–N, forming": 1.25}, "bader_charge_of_the_gas's_atoms_at_its_end_e": -0.31, "vibrations": "calculated and estimated", "log10_prefactor_per_second_at_250_C": 12.7, "notes_on_the_results": {"doubts": ["By r²SCAN+rVV10 at 250 °C its H could return within a second, so its rate holds only if that H is carried off."]}}, "other_reactions": [{"equation": "aniline → C₆H₆N* + H*, by C–H scission, on the face's metal atoms", "doubts": ["Some of these results are doubtful; see the notes after them."], "notes_on_the_results": {"doubts": ["Its reaction energy is that of a lower form of the product, to which no way was calculated."]}}, {"equation": "aniline → C₆H₆N* + H*, by C–H scission, with the H going to the face's N", "notes_on_the_results": {"doubts": ["At 250 °C its product mostly falls back."]}}]}, "Si₃N₄": {"cell": "1.16 nm², 105 atoms before the gas, 1×1 k-points and 510 eV", "whole_molecule": {"held_by": "1 hydrogen bond between its H and the face's N", "shortest_distances_Å": {"its H to the face's N": 2.11}, "bader_charge_of_the_bound_molecule_e": -0.02, "binding_energy_eV": {"r²SCAN+rVV10": -0.89, "rev-vdW-DF2": -0.82, "optB88-vdW": -0.97, "ωB97M-V": -0.91}, "vibrations": "calculated", "desorption": {"log10_prefactor_per_second_at_250_C": 17.1, "log10_rate_constant_per_second": {"r²SCAN+rVV10": [7.8, 9.6, 10.8], "rev-vdW-DF2": [8.7, 10.3, 11.4], "optB88-vdW": [6.8, 8.8, 10.1], "HSE06-D3(BJ)": [6.8, 8.8, 10.1], "ωB97M-V": [9.4, 10.7]}}}, "fastest_reaction_by_r²SCAN+rVV10_at_250_C": {"equation": "aniline → NHPh* + H*, by N–H scission, opening one of the face's Si–N bonds", "sort": "scission of its N–H bond", "lengths_at_its_top_Å": {"N–H, parting": 1.36, "N–Si, parting": 1.89, "H–N, forming": 1.26, "N–Si, forming": 2.05}, "bader_charge_of_the_gas's_atoms_at_its_end_e": -0.46, "vibrations": "calculated", "log10_prefactor_per_second_at_250_C": 11.9}, "other_reactions": [{"equation": "NH₂* + aniline → NHPh* + NH₃", "r²SCAN+rVV10": {"reaction_energy_with_the_by_product_in_the_gas_eV": -0.27}}]}}, "inhibitor_layers": {"TiN(100)": {"form": "a layer of C₆H₆N from aniline, held by N–Ti bonds (aniline → C₆H₆N* + ½ H₂)", "doubts": ["Some of these results are doubtful; see the notes after them."], "molecules_in_the_cell": 8, "height_Å": 6.5, "bonds_to_the_face": {"N–Ti": {"for_each_molecule": 1.0, "mean_Å": 1.97}}, "share_of_the_face_hidden_from_above": 0.92, "widest_opening_from_above_Å": 0.9, "widest_opening_with_one_missing_Å": 2.0, "energy_of_adding_the_first_eV": {"r²SCAN+rVV10": -1.27, "rev-vdW-DF2": -0.99, "optB88-vdW": -1.19, "spread": "0.28 eV (22%)"}, "loss_by_H₂": {"equation": "C₆H₆N* + H₂ → aniline + H*", "note": "In r²SCAN+rVV10 its top is crossed far faster than this, and the rate is set by the escape of what leaves.", "reaction_energy_with_the_by_product_adsorbed_eV": {"r²SCAN+rVV10": -0.02, "rev-vdW-DF2": 0.06, "optB88-vdW": 0.09, "spread": "0.11 eV"}, "reaction_energy_with_the_by_product_in_the_gas_eV": {"r²SCAN+rVV10": 1.66, "rev-vdW-DF2": 1.6, "optB88-vdW": 1.86, "spread": "0.26 eV (16%)"}, "vibrations": "calculated", "log10_rate_per_molecule_per_second": {"r²SCAN+rVV10": [-11.3, -7.4, -4.8], "rev-vdW-DF2": [-10.7, -6.9], "optB88-vdW": [-13.8, -9.4, -6.5]}}, "notes_on_the_results": {"doubts": ["The program warned of the cell with 4 molecules (density in vacuum).", "The program warned of the cell with 5 molecules (density in vacuum).", "The program warned of the cell with 6 molecules (density in vacuum).", "The program warned of the cell with 7 molecules (density in vacuum).", "The program warned of the cell with 8 molecules (density in vacuum).", "The program warned of the cell with 9 molecules (density in vacuum).", "The program warned of the layer with a hole (density in vacuum)."]}}, "Si₃N₄": {"no_layer": "No layer was built, since by r²SCAN+rVV10 the whole molecule leaves within a second even at 100 °C, and no reaction that was found would leave a lasting product within an hour at 1 kPa and up to 400 °C."}}, "precursor_on_a_full_layer": {"TiN(100)": {"cell": "1.78 nm², with 264 atoms in the slab and its layer, 2×2 k-points and a cutoff of 510 eV", "whole_molecule": {"held_by": "no bond or hydrogen bond, going by distances", "shortest_distances_Å": {"its C to an inhibitor's H": 2.47}, "bader_charge_of_the_bound_molecule_e": 0.0, "binding_energy_eV": {"r²SCAN+rVV10": -0.63, "rev-vdW-DF2": -0.55, "optB88-vdW": -0.83, "spread": "0.28 eV (44%)"}, "vibrations": "estimated", "desorption": {"log10_rate_constant_per_second": {"r²SCAN+rVV10": [12.8, "at once", "at once"], "rev-vdW-DF2": ["at once", "at once", "at once"], "optB88-vdW": [10.4, 12.0, "at once"]}}}}}, "precursor_on_a_layer_with_one_molecule_missing": {"TiN(100)": {"cell": "1.78 nm², with 251 atoms in the slab and its layer, 2×2 k-points and a cutoff of 510 eV", "whole_molecule": {"held_by": "no bond or hydrogen bond, going by distances", "shortest_distances_Å": {"its H to an inhibitor's H": 2.14}, "height_of_its_Ru_above_the_undisturbed_layer's_highest_heavy_atom_Å": 2.2, "bader_charge_of_the_bound_molecule_e": 0.0, "binding_energy_eV": {"r²SCAN+rVV10": -0.94, "rev-vdW-DF2": -0.82, "optB88-vdW": -1.17, "spread": "0.35 eV (37%)"}, "vibrations": "estimated", "desorption": {"log10_prefactor_per_second_at_250_C": 18.9, "log10_rate_constant_per_second": {"r²SCAN+rVV10": [9.0, 10.9], "rev-vdW-DF2": [12.1, "at once"], "optB88-vdW": [6.3, 8.7, 10.3]}}}, "fastest_reaction_by_r²SCAN+rVV10_at_250_C": {"equation": "[C₆H₆N]* + Ru(cymene)(chd) → [C₆H₆N]Ru(cymene)* + chd, where the inhibitor's group is in square brackets", "doubts": ["Some of these results are doubtful; see the notes after them."], "sort": "an attack at a lone pair of the inhibitor's N", "lengths_at_its_top_Å": {"Ru–C, parting": 2.65, "Ru–N, forming": 2.33}, "reaction_energy_with_the_by_product_in_the_gas_eV": {"r²SCAN+rVV10": 1.94, "rev-vdW-DF2": 2.04, "optB88-vdW": 1.81, "spread": "0.23 eV (12%)"}, "vibrations": "estimated", "log10_prefactor_per_second_at_250_C": 11.7, "notes_on_the_results": {"doubts": ["Its saddle wasn't followed down to the reactants and the products.", "In the learned potential its products didn't keep the equation's bonds while they lay together on the surface, so only their energy apart is given."]}}}}, "run_times": {"about": "Measured hours of all the calculations that this pair draws on, most of which other records share. A card is a GPU.", "programs": ["dft", "dft", "PET-MAD-S 1.6.0", "simple-dftd3 1.7"], "r²SCAN+rVV10": {"core_hours": 2061.3}, "rev-vdW-DF2": {"core_hours": 168.65}, "optB88-vdW": {"core_hours": 174.89}, "HSE06-D3(BJ)": {"core_hours": 33.46, "card_hours": 0.05}, "ωB97M-V": {"core_hours": 41.92, "card_hours": 0.09}, "searches, and other runs": {"core_hours": 793.47, "card_hours": 0.3}}}